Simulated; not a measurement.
{"what": "Modifying a surface, as before an etch: added HBr, on bare wurtzite ZnO(10-10)", "coverage": "12 HBr molecules in the cell, which is 8.9 per nm², or 3/2 for each (1×1) cell of the unreconstructed face", "series": "The coverage changes, through 1, 2, 4, 6, 8 and 12 in the cell.", "method": "Plane-wave PAW DFT in our DFT code, with a smooth cutoff centred on 570 eV, a Γ-centred 2×2 mesh, a dipole correction, and Gaussian smearing of 0.02 eV, extrapolated to zero. Slabs and gases were relaxed in r²SCAN+rVV10. RPBE, rev-vdW-DF2 and HSE06 are single points on the r²SCAN+rVV10 structures and lattice, and of those only rev-vdW-DF2 has dispersion. The cell keeps the untreated lattice, so a modified layer can be strained. Energies have no zero-point, thermal or spin–orbit terms, and none is a barrier. Each slab's energy had a search for lower electronic states, spin-polarised ones included (a lighter one in HSE06). Each gas is the lowest of a few shapes, in each functional's own lowest spin, which needn't be the measured ground state.", "starting_surface": "Zn₆₄O₆₄, over 134.1 Å². The slab was cut from the bulk crystal, with 4 bilayers, of which the lowest 2 are held. Its back is bare and relaxed.", "search": "Basin hopping with short anneals, on the learned potentials PET-MAD-XS and PET-MAD-S (1.6), which have no spin, tried 21,457 structures, with the added atoms on the surface, in its bonds and beneath it. From the lowest, 200 more were tried on another learned potential. The lowest structures with other added elements were also tried here, first on a learned potential. The surface's own atoms could move, but none was added or lost. A structure didn't count if a molecule had come off (but for a hydride that hydrogen bonds hold), if two like added atoms had bonded, if one lay among the held atoms, or if it stood over 6 Å above the starting top. DFT calculated 20 of them and relaxed 16, with PET-MAD-S choosing the optimiser's steps. The lowest in this cell needn't be the real surface's form, nor one that it can reach.", "known_errors": "This surface's values haven't been checked against measurements. On elemental metals, r²SCAN+rVV10 overbound 14 measured adatoms by a mean 12% of their bonds (0.41 eV), and RPBE erred by 5%. Against nine measured enthalpies of reactions among main-group gases, the bare electronic energies were off by a mean 2% (0.16 eV) in r²SCAN+rVV10, 8% in RPBE, 5% in rev-vdW-DF2 and 2% in HSE06. Against four of tungsten's fluorides, which also lack spin–orbit coupling, r²SCAN+rVV10 overbound by a mean 7% (0.9 eV). Removal energies haven't been checked against measurements, and aren't etch rates. They can jump by several eV between coverages, with how well the hole heals. Of about 1,600 whose remaining atoms another calculation also reached, a fifth were over 10% lower with the rest in its lowest known form. RPBE's removal energies can be far below the others'. In one test each on Si, TiN and HfO₂, relaxing the slabs in RPBE at its own volume raised them by 1, 5 and 19% (up to 0.65 eV), which closed under a fifth of that difference. A second search, twice as hard and from another seed, ended over 0.05 eV a cell above or below the first in 3 of 78 plain overlayers, and in 33 of 76 rebuilt layers. Those 33 differed by a median 3% of the mean reaction energy (0.04 eV), and four by over 10%. On the same structures and one k-point, VASP differed from our DFT code by a mean 0.7% in both 173 reaction energies (0.01 eV) and 100 removal energies (0.03 eV). Lower structures can still have been missed. A rebuilt layer's shift of levels depends on the structure that its search ended in, which all the methods share. In 76 such layers a second search moved it by a mean 22% (0.24 eV) in r²SCAN+rVV10, and by up to 2 eV, with a change of sign. It moved 78 plain overlayers' shifts by a mean 4%, and seven of those by 0.05 to 0.5 eV.", "lowest_structure_in_r²SCAN+rVV10": "Back bonds broken in the cell: 12. Added atoms that lie beneath a neighbour, other than H on N, O or a halogen: 8. Atoms other than H, N, O, S and halogens that lie over 1.2 Å from the starting places that they best match: 4 Zn (up to 6.1 Å; 4 lifted by over 1.5 Å, and at most 4.2). Still whole: 0 of the 12 HBr. New bonds among the surface's own atoms: 2 Zn–O.", "reaction_energies_eV (negative is downhill)": [{"reaction": "HBr(g) → HBr(surface, split or whole)", "mean_from_the_starting_surface": {"r²SCAN+rVV10": -1.86, "RPBE": -1.42, "rev-vdW-DF2": -1.71, "HSE06": -1.72}, "methods_on_its_sign": "they agree", "mean_from_8_to_12_in_the_cell": {"r²SCAN+rVV10": -1.21, "RPBE": -1.2, "rev-vdW-DF2": -1.19, "HSE06": -1.31}}], "taking_off_an_atom": {"about": "The energy to take one atom of the surface into the gas, alone or with ligands from within 5 Å. PET-MAD-S ranked up to 12 unlike atoms that have enough within that reach, mostly with only their own and the nearest others, and DFT relaxed what the easiest of those left behind. That had no further search, so each value is an upper bound on its reaction's energy in this cell. A lone atom was taken from a modified site. Bonds and moves are net changes, since a like atom can drop into the hole. Only these products were tried.", "from_this_surface": [{"leaves_as": "ZnBr₂(g)", "its_unpaired_electrons_in_r²SCAN+rVV10": 0, "energy_eV": {"r²SCAN+rVV10": 2.34, "RPBE": 0.97, "rev-vdW-DF2": 1.98, "HSE06": 1.61}, "methods_on_the_sign": "they agree", "bonds_cut": {"Zn–Br": 3}, "net_bonds_gained_by_the_rest": {"Zn–O": -1}, "its_ligands": "It had 2 of its 2 ligands already.", "atoms_tried": 2, "largest_move_of_the_rest_Å": 0.9}, {"leaves_as": "H₂O(g)", "its_unpaired_electrons_in_r²SCAN+rVV10": 0, "energy_eV": {"r²SCAN+rVV10": 2.0, "RPBE": 1.27, "rev-vdW-DF2": 1.78, "HSE06": 1.72}, "methods_on_the_sign": "they agree", "bonds_cut": {"Zn–O": 3, "O–H": 1}, "net_bonds_gained_by_the_rest": {"Zn–Br": 1, "Zn–O": -1}, "its_ligands": "It had 1 of its 2 ligands, and took 1 from other atoms.", "atoms_tried": 6, "largest_move_of_the_rest_Å": 2.6}]}, "the_modified_layer": {"about": "All in r²SCAN+rVV10, as means over each group. For the surface's own atoms, two numbers are the values before and after the modification. Bonds are judged by distance. A back bond joins two of the starting surface's atoms, other than H and terminal groups, and counts as broken once it's 25% longer or another atom has gone into it. ICOHP (more negative for a stronger covalent bond, and not a bond energy) and the bond order ICOBI come from our DFT code's own, still provisional projection, and compare only between bonds of the same elements. Bader's charges are left out where their basins are in doubt. Löwdin's depend on the projection, and show only trends.", "added_atoms": [{"atoms": "4 Br, bonded to 1 Zn, with at least one of those over 0.6 Å above it", "height_over_those_Å": -1.15, "Bader_charge_e": -0.59, "Löwdin_charge_e": -0.55, "Br–Zn": {"length_Å": 2.368, "ICOHP_eV": -1.94, "ICOBI": 0.34}}, {"atoms": "4 Br, bonded to 2 Zn, with at least one of those over 0.6 Å above it", "height_over_those_Å": 0.33, "Bader_charge_e": -0.55, "Löwdin_charge_e": -0.56, "Br–Zn": {"length_Å": 2.441, "range_Å": [2.39, 2.49], "ICOHP_eV": -1.68, "ICOBI": 0.27}}, {"atoms": "4 Br, bonded to 2 Zn", "height_over_those_Å": 1.31, "Bader_charge_e": -0.53, "Löwdin_charge_e": -0.56, "Br–Zn": {"length_Å": 2.468, "ICOHP_eV": -1.6, "ICOBI": 0.27}}, {"atoms": "12 H, bonded to 1 O", "height_over_those_Å": 0.74, "Bader_charge_e": 0.61, "Löwdin_charge_e": 0.38, "H–O": {"length_Å": 0.979, "ICOHP_eV": -9.18, "ICOBI": 0.74}}], "lowest_and_highest_added_atom_over_the_starting_top_Å": [-0.74, 5.18], "mean_distance_to_the_nearest_like_added_atom_Å": {"H": 2.8, "Br": 3.85}, "the_surface's_atoms": [{"atoms": "12 O, bonded to 1 H of the added atoms", "rise_Å": -0.05, "Bader_charge_e": [-1.25, -1.27], "change_of_Löwdin_charge_e": 0.25, "back_bonds_an_atom": {"before": 3.3, "kept": 2.5, "broken": 0.8, "new": {"Zn": 0.2}}, "kept_back_bonds": {"to": "Zn", "length_Å": [1.921, 1.986], "ICOHP_eV": [-2.32, -1.88], "ICOBI": [0.296, 0.228]}}, {"atoms": "4 Zn, bonded to 1 Br of the added atoms", "rise_Å": 0.42, "Bader_charge_e": [1.24, 1.25], "change_of_Löwdin_charge_e": -0.02, "back_bonds_an_atom": {"before": 3.0, "kept": 3.0, "new": {"O": 0.5}}, "kept_back_bonds": {"to": "O", "length_Å": [1.888, 2.009], "ICOHP_eV": [-2.41, -1.8], "ICOBI": [0.328, 0.227]}}, {"atoms": "4 lifted Zn, bonded to 4 Br of the added atoms", "rise_Å": 4.15, "Bader_charge_e": [1.24, 1.04], "change_of_Löwdin_charge_e": -0.13, "back_bonds_an_atom": {"before": 3.0, "kept": 0.0, "broken": 3.0}}], "broken_back_bonds_in_the_cell": 12}, "levels_eV": {"about": "The edges are the highest filled and lowest empty levels on the mesh, from the vacuum over the top face. The whole slab's are often states of its untreated back, so the upper half's take only levels with a third or more of their weight above about the starting slab's middle, and can jump by 1 eV or more as a level crosses that share. They are a thin slab's, which may be surface states, and aren't the bulk's ionisation energy or electron affinity.", "edges": {"r²SCAN+rVV10": {"before": {"whole_slab": [-5.91, -4.65], "upper_half": [-5.91, -4.65]}, "after": {"whole_slab": [-7.27, -5.87], "upper_half": [-7.56, -5.87]}}, "HSE06": {"before": {"whole_slab": [-6.7, -4.17], "upper_half": [-6.7, -4.17]}, "after": {"whole_slab": [-8.09, -5.53], "upper_half": [-8.09, -4.43]}}}, "rise_of_the_vacuum_level_over_the_held_atoms'_potential": {"r²SCAN+rVV10": 1.34, "RPBE": 1.39, "rev-vdW-DF2": 1.19, "HSE06": 1.5}}, "other_structures": {"others_that_r²SCAN+rVV10_relaxed_to_within_0.01_to_0.2_eV_a_cell": 3, "some_with_other_sites_or_bonds (which needn't be the next lowest)": [{"r²SCAN+rVV10_energy_above_this_one_eV_a_cell": 0.29, "added_atoms": "12 H bonded to 1 O; 5 Br bonded to 2 Zn, with at least one of those over 0.6 Å above it; 4 Br bonded to 2 Zn; 3 Br bonded to 1 Zn, with at least one of those over 0.6 Å above it. Broken bonds of the surface's own: 12. New ones: 1."}, {"r²SCAN+rVV10_energy_above_this_one_eV_a_cell": 3.36, "added_atoms": "8 Br bonded to 2 Zn; 8 H bonded to 1 O; 4 Br bonded to 1 H; 4 H bonded to 1 Br. Broken bonds of the surface's own: 0."}]}, "structure": {"about": "Relaxed in r²SCAN+rVV10, in Cartesian Å, and without its 64 deepest atoms.", "cell": [[12.903, 0.0, 0.0], [0.0, 10.392, 0.0], [0.0, 0.0, 29.0]], "added": ["Br 12.72 7.20 16.50", "Br 6.27 2.01 16.49", "Br 3.07 9.78 16.37", "Br 9.52 4.59 16.36", "Br 0.08 10.39 13.98", "Br 6.53 5.20 13.97", "Br 12.55 4.00 13.97", "Br 6.10 9.20 13.96", "Br 10.24 7.31 13.60", "Br 3.77 2.10 13.59", "Br 2.27 7.04 13.59", "Br 8.73 1.84 13.59", "H 11.39 9.77 12.24", "H 4.94 4.57 12.24", "H 1.45 10.01 12.21", "H 7.90 4.81 12.21", "H 11.36 4.61 12.15", "H 4.91 9.81 12.15", "H 8.06 9.46 12.14", "H 1.61 4.26 12.14", "H 8.91 7.65 10.74", "H 2.46 2.46 10.74", "H 5.25 7.28 10.58", "H 11.69 2.08 10.57"], "others": ["Zn 1.24 8.66 15.14", "Zn 7.69 3.47 15.13", "Zn 11.36 5.68 15.11", "Zn 4.90 0.48 15.11", "Zn 11.32 7.38 11.45", "Zn 4.87 2.19 11.44", "Zn 1.73 7.66 11.34", "Zn 8.18 2.46 11.34", "O 11.29 9.50 11.31", "O 4.84 4.30 11.31", "O 1.57 9.69 11.29", "O 8.02 4.49 11.29", "O 11.29 5.06 11.28", "O 4.83 10.25 11.28", "O 8.16 9.49 11.18", "O 1.71 4.29 11.18", "O 6.52 1.91 10.45", "O 0.07 7.11 10.45", "Zn 9.72 0.01 10.44", "Zn 3.27 5.20 10.43", "Zn 6.57 10.26 10.42", "Zn 0.12 5.07 10.42", "Zn 12.82 10.36 10.39", "Zn 6.37 5.17 10.39", "Zn 9.61 5.12 10.37", "Zn 3.16 10.32 10.36", "O 3.26 7.11 10.33", "O 9.71 1.91 10.33", "O 12.61 1.88 10.31", "O 6.17 7.08 10.31", "O 9.62 7.15 10.29", "O 3.17 1.95 10.29", "Zn 6.47 2.53 8.57", "Zn 0.02 7.73 8.57", "O 0.00 9.71 8.56", "O 6.45 4.51 8.55", "O 9.70 9.75 8.55", "O 3.25 4.56 8.55", "O 0.02 4.54 8.53", "O 6.47 9.74 8.53", "O 9.67 4.54 8.53", "O 3.22 9.73 8.53", "Zn 3.24 7.73 8.52", "Zn 9.69 2.54 8.52", "Zn 12.89 2.57 8.51", "Zn 6.44 7.77 8.50", "Zn 9.67 7.81 8.41", "Zn 3.22 2.61 8.40", "Zn 11.30 5.16 7.62", "Zn 4.85 10.36 7.62", "Zn 8.09 10.39 7.62", "Zn 1.63 5.19 7.62", "Zn 11.31 10.38 7.62", "Zn 4.86 5.18 7.62", "Zn 8.05 5.16 7.62", "Zn 1.60 10.36 7.61", "O 4.86 1.94 7.58", "O 11.31 7.14 7.58", "O 1.59 1.94 7.57", "O 8.04 7.13 7.57", "O 1.60 7.15 7.56", "O 8.06 1.96 7.56", "O 4.84 7.14 7.53", "O 11.29 1.95 7.53"]}, "run_times": ["r²SCAN+rVV10 relaxation of the starting surface in our DFT code, with other functionals' single points (128 atoms): 846 s on 16 vCPUs (AMD EPYC).", "r²SCAN+rVV10 relaxations of a gas in our DFT code, with other functionals' single points, 3 runs (2 to 3 atoms): 320 to 800 s each on 8 vCPUs (AMD EPYC).", "relaxations with the treatment undone, on the learned potential PET-MAD-S (1.6): 26 s on 16 vCPUs (AMD EPYC).", "HSE06 single points in our DFT code, from r²SCAN+rVV10's states (128 atoms): 46 s on one H200.", "basin hopping on the learned potentials PET-MAD-XS and PET-MAD-S (1.6), 2 runs (152 atoms): 6,926 to 7,469 s each on 16 vCPUs (AMD EPYC, Intel Xeon).", "random changes to structures, with no calculation: 10 s on 4 vCPUs (Intel Xeon).", "relaxations with a learned potential, and not DFT, 2 runs (152 atoms): 5 to 41 s each on one shared H100.", "r²SCAN+rVV10 relaxations of a coverage's candidates in our DFT code, with other functionals' single points (152 atoms): 5,144 s on 16 vCPUs (Intel Xeon 6975P-C).", "r²SCAN+rVV10 relaxations of the surfaces that products leave behind, in our DFT code, with other functionals' single points (149 atoms): 3,758 s on 16 vCPUs (Intel Xeon).", "HSE06 single points in our DFT code, from r²SCAN+rVV10's states (152 atoms): 7,524 s on 32 vCPUs (AMD EPYC 9755)."]}